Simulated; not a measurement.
{"formula": "CsPbAsS4", "space_group": "P2_1", "property": "electric field gradients and quadrupole couplings", "method": {"name": "r²SCAN+rVV10", "program": "dft", "known_error": "In our tests on 74 crystals, 83 quadrupole couplings of various elements lay typically 10% from the measured ones, and within 25% four times in five, though small ones can be far off."}, "notes": ["The gradients are for atoms at rest. Vzz is the tensor's principal value of largest size. A coupling is the size of eQVzz/h, for the isotope's tabulated quadrupole moment Q (Stone, IAEA, INDC(NDS)-0833, 2021). A site's number counts its element's sites in the structure's order.", "Spin–orbit coupling is left out, which can move the gradients at and beside Pb. In our tests it moved some heavy elements' by next to nothing, and Bi's in Bi₂Se₃ by over half.", "We haven't compared a gradient at Pb with measurement, so the known error doesn't cover it.", "The remaining notes are on the crystal's structure and ground state.", "The gap in r²SCAN+rVV10 is typically 20 to 30% too narrow, by our tests.", "With spin–orbit coupling a gap in r²SCAN+rVV10 is usually too narrow, so it needn't be nearer the real one than the gap without."], "structure": {"cell": {"a": 6.54, "b": 6.903, "c": 9.548, "beta": 110.14}, "sites": [["Cs", "2a", 0.1951, 0, 0.4215], ["Pb", "2a", 0.2711, 0.0314, 0.963], ["As", "2a", 0.3113, 0.4858, 0.1891], ["S", "2a", 0.1154, 0.4498, 0.9531], ["S", "2a", 0.1014, 0.497, 0.3205], ["S", "2a", 0.5074, 0.7461, 0.2231], ["S", "2a", 0.4693, 0.7407, 0.7581]], "relaxed_in": "r²SCAN+rVV10", "starting_structure": "a guess, made by putting other elements into another crystal's structure, and relaxing or resizing it with learned potentials"}, "values": {"sites": {"Cs": {"Vzz_1e21_V_per_m2": 5.56, "asymmetry": 0.77, "isotope": "133Cs", "quadrupole_coupling_size_MHz": 0.461, "highest_NQR_line_MHz": 0.093}, "Pb": {"Vzz_1e21_V_per_m2": 9.67, "asymmetry": 0.38}, "As": {"Vzz_1e21_V_per_m2": 2.25, "asymmetry": 0.19, "Vzz_axis": "towards a neighbouring S", "isotope": "75As", "quadrupole_coupling_size_MHz": 16.9, "highest_NQR_line_MHz": 8.52}, "S1": {"Vzz_1e21_V_per_m2": 18.3, "asymmetry": 0.27, "isotope": "33S", "quadrupole_coupling_size_MHz": 30.7, "highest_NQR_line_MHz": 15.5}, "S2": {"Vzz_1e21_V_per_m2": 20.7, "asymmetry": 0.31, "isotope": "33S", "quadrupole_coupling_size_MHz": 34.7, "highest_NQR_line_MHz": 17.6}, "S3": {"Vzz_1e21_V_per_m2": 20.0, "asymmetry": 0.06, "isotope": "33S", "quadrupole_coupling_size_MHz": 33.5, "highest_NQR_line_MHz": 16.8}, "S4": {"Vzz_1e21_V_per_m2": 20.0, "asymmetry": 0.1, "isotope": "33S", "quadrupole_coupling_size_MHz": 33.5, "highest_NQR_line_MHz": 16.8}}}, "ground_state": {"method": "r²SCAN+rVV10", "program": "dft", "energy_above_hull_meV_per_atom": 0, "magnetic_order": "none"}, "notes_on_the_results": {"notes": ["By Löwdin's projections, As's p orbital along the axis of Vzz holds 0.91 electrons, and the two across it 0.92 each on average. These counts move charge from anions to cations, so they compare only between sites with like neighbours, and to about 0.03 electron. In our tests an imbalance of under 0.2 electron followed the gradient poorly."]}, "run_times": {"this_property": ["r²SCAN+rVV10 single point with electric field gradients (14 atoms, 96 k-points): 19 s on 16 vCPUs (Intel Xeon).", "r²SCAN+rVV10 single point (14 atoms, 96 k-points): 13 s on 16 vCPUs (AMD EPYC).", "Together these used 8.5 vCPU-minutes."]}}